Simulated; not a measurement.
{"formula": "LaMg2InSn", "space_group": "Cmcm", "property": "Mössbauer parameters", "of": {"nucleus": "119Sn"}, "method": {"name": "r²SCAN", "program": "dft", "known_error": "In our tests its isomer shifts missed 27 measured ones by 0.12 mm/s on average, and its splittings were typically a quarter off, and too large for tin(II)."}, "notes": ["The parameters are for atoms at rest. Velocities are for the γ ray of 23.87 keV. The splitting has the sign of eQVzz, for the excited level's tabulated quadrupole moment Q of −132 mb (Stone, IAEA, INDC(NDS)-0833, 2021).", "The isomer shift is against CaSnO₃ or SnO₂, from the density at the nucleus by a straight line that is fitted to the measured shifts of 27 sites. How well it ranks similar crystals hasn't been tested.", "Spin–orbit coupling is left out, which can move the gradients at and beside In and Sn. In our tests it moved some heavy elements' by next to nothing, and Bi's in Bi₂Se₃ by over half."], "values": {"sites": {"Sn": {"isomer_shift_mm_per_s": 2.0, "quadrupole_splitting_mm_per_s": -1.52, "Vzz_1e21_V_per_m2": 17.9, "asymmetry": 0.4, "Vzz_axis": "along c"}}}, "structure": {"cell": {"a": 4.792, "b": 11.338, "c": 9.691}, "sites": [["La", "4c", 0, 0.4482, 0.25], ["Mg", "8f", 0, 0.2658, 0.5859], ["In", "4a", 0, 0, 0], ["Sn", "4c", 0, 0.1658, 0.25]], "relaxed_in": "r²SCAN", "starting_structure": "a calculated one from the Alexandria database"}, "ground_state": {"method": "r²SCAN", "program": "dft", "energy_above_hull_meV_per_atom": 101, "magnetic_order": "none"}, "notes_on_the_results": {"notes": ["By Löwdin's projections, Sn's valence shell holds 1.49 s and 3.46 p electrons, of which the p orbital along the axis of Vzz holds 1.05 electrons, and the two across it 1.21 each on average. These counts move charge from anions to cations, so they compare only between sites with like neighbours, and to about 0.03 electron. In our tests an imbalance of under 0.2 electron followed the gradient poorly. In a few test crystals an s electron was worth about +3.6 mm/s of shift, and a p electron −0.4."]}, "run_times": {"this_property": ["r²SCAN single point with electric field gradients, 2 runs (10 atoms): 12 s (800 k-points) and 24 s (1,512 k-points) on 16 vCPUs (AMD EPYC).", "r²SCAN single point (10 atoms, 384 k-points): 26 s on 4 vCPUs (AMD EPYC).", "Together these used 11 vCPU-minutes."]}}